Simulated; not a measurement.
{"material": "amorphous SiO₂/largely crystalline HfO₂ with an oxide layer of 75% La and 25% Rb", "family": "dipole layers between amorphous silica and largely crystalline hafnia", "design": {"dopant": "Rb", "codopant": "La", "share": 75}, "added_cations_1e14_per_cm2": {"La": 5.44, "Rb": 1.81}, "method": "Learned potentials made this structure. NEP89 quenched the two films, and PET-MAD relaxed them, and then, with every mass set to 25 u, melted the middle of the stack at 5000 K, held it at 3200 K for 4.5 ps, cooled it to 1400 K in 9 ps and then to 100 K, and relaxed it. r²SCAN at 500 eV (PAW, Γ point, dipole correction) then relaxed it for up to 12 steps, towards 0.12 eV/Å. Atoms tagged 0 stayed where the potentials put them, and those tagged 2 moved as one body. The undoped stacks' and crystalline oxides' values were calculated beforehand in the DFT code, with the same PAW files. A threshold shift is the vacuum step of a blank, which is the same stack with a layer of HfO₂, less this stack's.", "check_against_measurements": "This method missed its check: for six elements, differences between mean shifts were 0.32 V off, where 0.25 was allowed and predicting no change gives 0.44. That supports a large change's direction, and not its size. The other quantities are unchecked. No measured shift was compared for Rb.", "limits": "There is no silicon channel, gate metal or fixed charge, and the layer was put at the interface by hand. The potentials have no explicit long-range electrostatics. PET-MAD's energies favour large dipoles more than r²SCAN's do, so it probably exaggerates differences between layers. The slab's free faces can set its gap. The melt's height is fixed by an assumed volume for each oxide, which the added thickness mostly repeats.", "note": "This is one small glass. Its step scatters from glass to glass by 0.6 to 1.2 V, depending on the layer, so only the mean of many is a prediction. A state's shares are as the DFT code divides it among the atoms, and another division would give other shares.", "zero_of_the_shifts": "The blank only adds HfO₂ to HfO₂, which should shift nothing, yet its vacuum step lies 0.26 ± 0.05 V from that of the stack with no layer, for an unknown cause. So the zero of these shifts is unsure by about that much, and those from the blank were mostly more negative than the measured ones.", "threshold_shift_of_all_cells_V": {"mean": -1.153, "standard_error": 0.085, "cells": 126, "mean_from_the_stack_with_no_layer": -0.885}, "r2SCAN": {"vacuum_step_hafnia_less_silica_eV": -1.666, "slab_gap_eV": 3.827, "highest_filled_state_shares": {"O": 0.94, "Si": 0.03, "Hf": 0.0, "La": 0.02, "Rb": 0.0}, "lowest_empty_state_shares": {"O": 0.4, "Si": 0.0, "Hf": 0.6, "La": 0.01, "Rb": 0.0}, "threshold_shift_V": 0.146, "largest_force_left_eV_per_angstrom": 0.113, "dopants": {"La": {"effective_coordination_number": 5.36, "oxygen_bond_angstrom": 2.433, "share_of_its_oxygens_on_Si": 0.63, "share_of_its_oxygens_on_Hf": 0.52}, "Rb": {"effective_coordination_number": 7.63, "oxygen_bond_angstrom": 3.077, "share_of_its_oxygens_on_Si": 1.0, "share_of_its_oxygens_on_Hf": 0.0}}, "Si_O_Si_bridges": 39, "oxygens_on_one_Si": 18, "O_O_bonds": 0}, "structure_from_the_learned_potentials": {"cell_angstrom": [10.5, 10.5, 30.0], "elements": "O Si O Si O O O Si O O Si Si O O Si Si O Si O Si O O O O O O Si O O Si Si O Si O O O O O O O O O Si O Si Si Si Si O O O O O O O O Si Si O O O O Si Si O O Si O O O O Si O O Hf O Hf O O O O O O O Hf Hf O Hf O O O O O O O O O O O Hf O Hf O O O Hf Hf O Hf O Hf O O O O Hf O O O O O Hf Hf Hf O Hf O Hf O O O O O Hf Hf O Hf Hf Hf O Hf O Hf O O O La La O Rb La O La La Rb O O O O O O La", "tags": "100110101110011100010110001110011100100000011001011110001000101100111110121121111111111222122111222222212111222122212121222111112221211222211122111111111111111111", "positions_angstrom": [[5.017, 0.966, 11.947], [8.084, 5.656, 6.759], [2.458, 1.23, 7.955], [9.792, 0.068, 12.684], [4.504, 6.268, 10.067], [4.621, 7.228, 5.664], [2.253, 2.736, 10.069], [8.967, 0.831, 7.343], [1.426, 7.102, 13.266], [3.999, 7.128, 12.392], [2.842, 2.227, 15.078], [7.81, 8.662, 6.961], [7.625, 8.585, 8.594], [5.53, 6.5, 16.924], [2.479, 7.734, 12.143], [6.677, 9.354, 9.78], [8.011, 5.58, 8.388], [2.859, 3.557, 5.926], [8.404, 7.239, 6.432], [7.015, 6.327, 17.51], [5.014, 1.647, 7.402], [9.023, 7.248, 13.059], [7.323, 2.319, 12.166], [6.356, 9.006, 6.329], [0.539, 3.223, 8.124], [4.599, 8.04, 8.127], [5.222, 0.436, 15.634], [8.526, 5.906, 10.856], [7.031, 4.833, 18.19], [5.016, 5.669, 6.078], [3.93, 6.607, 8.554], [7.334, 0.02, 10.7], [1.252, 7.381, 9.379], [3.782, 0.843, 15.053], [9.648, 1.973, 6.395], [4.716, 5.544, 7.656], [10.235, 0.008, 11.092], [10.43, 6.488, 9.111], [6.643, 5.344, 5.994], [5.637, 10.237, 8.917], [2.336, 6.854, 8.311], [2.965, 3.714, 7.538], [6.07, 1.26, 8.549], [6.436, 6.308, 12.263], [5.237, 6.992, 11.345], [10.417, 3.417, 6.605], [4.815, 8.59, 6.598], [0.004, 7.779, 13.666], [9.85, 0.458, 8.638], [9.216, 8.316, 10.139], [0.144, 9.339, 13.33], [2.555, 2.515, 13.527], [1.84, 7.016, 10.819], [3.967, 4.629, 5.331], [7.546, 1.38, 7.902], [0.984, 8.976, 9.203], [6.426, 1.343, 11.288], [3.644, 0.997, 6.813], [3.87, 9.921, 6.383], [9.304, 4.615, 6.374], [10.307, 1.538, 13.084], [1.226, 3.705, 5.622], [8.88, 6.7, 9.501], [8.083, 6.004, 12.429], [8.76, 9.914, 6.556], [3.258, 1.998, 5.566], [10.102, 9.693, 9.716], [5.99, 8.277, 10.731], [6.044, 2.157, 9.876], [8.31, 10.36, 13.284], [8.32, 6.681, 16.667], [2.073, 2.758, 8.49], [6.97, 7.333, 18.892], [3.195, 9.116, 22.847], [8.5, 3.63, 18.946], [8.427, 7.72, 21.003], [1.443, 8.002, 23.132], [1.476, 7.833, 21.007], [3.445, 10.187, 19.395], [10.092, 5.044, 18.806], [9.228, 0.355, 18.681], [1.076, 9.913, 17.584], [4.963, 7.665, 21.027], [1.406, 2.573, 21.023], [3.104, 1.351, 20.464], [3.24, 6.561, 20.535], [3.812, 3.368, 15.715], [10.194, 0.089, 24.235], [8.442, 4.186, 24.661], [4.941, 4.186, 24.669], [1.496, 5.352, 20.581], [8.445, 1.381, 24.61], [1.445, 9.44, 24.659], [4.81, 5.304, 20.043], [8.716, 2.715, 17.056], [7.516, 9.439, 17.412], [10.193, 9.116, 22.846], [8.442, 9.438, 24.661], [4.943, 6.629, 24.612], [3.195, 5.336, 24.237], [10.19, 1.339, 22.651], [3.195, 0.086, 24.238], [1.44, 6.63, 24.604], [4.963, 2.033, 20.991], [1.439, 1.382, 24.608], [10.101, 1.186, 20.543], [10.063, 6.399, 20.528], [10.181, 7.859, 19.035], [6.693, 0.087, 24.238], [3.196, 3.866, 22.846], [8.442, 2.751, 23.135], [5.326, 0.672, 17.271], [6.689, 3.867, 22.848], [3.195, 1.34, 22.655], [4.944, 9.437, 24.665], [0.092, 1.069, 17.086], [6.688, 6.59, 22.656], [8.538, 10.43, 20.978], [6.691, 9.118, 22.845], [1.249, 0.083, 20.57], [10.193, 6.589, 22.651], [8.442, 8.002, 23.135], [6.692, 5.335, 24.239], [1.694, 9.106, 19.296], [8.491, 2.561, 20.862], [7.472, 1.028, 17.243], [3.072, 2.72, 18.997], [6.534, 6.257, 20.588], [1.446, 4.188, 24.661], [3.194, 6.59, 22.654], [4.947, 1.38, 24.614], [6.937, 2.209, 18.866], [8.444, 6.628, 24.605], [1.421, 3.88, 19.221], [8.278, 9.11, 19.383], [10.194, 3.864, 22.846], [4.943, 7.999, 23.136], [1.445, 2.751, 23.134], [10.194, 5.336, 24.234], [1.494, 1.964, 15.993], [6.78, 1.163, 20.595], [0.003, 2.441, 18.85], [4.942, 2.749, 23.138], [6.692, 1.341, 22.654], [2.152, 5.001, 17.75], [6.408, 9.956, 19.689], [4.44, 4.262, 17.635], [0.267, 6.554, 17.091], [8.342, 4.7, 13.281], [10.181, 3.535, 10.917], [5.034, 8.892, 17.995], [9.124, 0.441, 15.92], [2.739, 1.058, 11.776], [8.45, 2.412, 14.104], [4.932, 3.974, 13.086], [2.569, 9.297, 11.995], [5.547, 9.362, 15.438], [10.295, 7.683, 15.248], [6.594, 1.319, 15.304], [2.972, 7.58, 18.802], [8.3, 5.203, 20.532], [7.924, 8.919, 15.105]]}, "structure_after_r2SCAN": {"cell_angstrom": [10.5, 10.5, 30.0], "elements": "O Si O Si O O O Si O O Si Si O O Si Si O Si O Si O O O O O O Si O O Si Si O Si O O O O O O O O O Si O Si Si Si Si O O O O O O O O Si Si O O O O Si Si O O Si O O O O Si O O Hf O Hf O O O O O O O Hf Hf O Hf O O O O O O O O O O O Hf O Hf O O O Hf Hf O Hf O Hf O O O O Hf O O O O O Hf Hf Hf O Hf O Hf O O O O O Hf Hf O Hf Hf Hf O Hf O Hf O O O La La O Rb La O La La Rb O O O O O O La", "tags": "100110101110011100010110001110011100100000011001011110001000101100111110121121111111111222122111222222212111222122212121222111112221211222211122111111111111111111", "positions_angstrom": [[4.909, 1.059, 11.953], [8.084, 5.656, 6.759], [2.458, 1.23, 7.955], [9.739, 0.091, 12.695], [4.485, 6.274, 10.076], [4.621, 7.228, 5.664], [2.207, 2.722, 10.072], [8.967, 0.831, 7.343], [1.386, 7.179, 13.277], [3.974, 7.219, 12.4], [2.733, 2.423, 15.192], [7.81, 8.662, 6.961], [7.625, 8.585, 8.594], [5.384, 6.78, 17.056], [2.444, 7.817, 12.159], [6.671, 9.358, 9.786], [8.011, 5.58, 8.388], [2.859, 3.557, 5.926], [8.404, 7.239, 6.432], [6.874, 6.587, 17.628], [5.014, 1.647, 7.402], [8.982, 7.273, 13.06], [7.262, 2.332, 12.176], [6.356, 9.006, 6.329], [0.539, 3.223, 8.124], [4.599, 8.04, 8.127], [5.133, 0.649, 15.723], [8.509, 5.885, 10.871], [6.904, 5.066, 18.242], [5.016, 5.669, 6.078], [3.93, 6.607, 8.554], [7.267, 0.028, 10.751], [1.257, 7.377, 9.385], [3.671, 1.037, 15.188], [9.648, 1.973, 6.395], [4.716, 5.544, 7.656], [10.153, 0.005, 11.095], [10.43, 6.488, 9.111], [6.643, 5.344, 5.994], [5.637, 10.237, 8.917], [2.336, 6.854, 8.311], [2.965, 3.714, 7.538], [6.07, 1.26, 8.549], [6.402, 6.332, 12.259], [5.201, 7.02, 11.351], [10.417, 3.417, 6.605], [4.815, 8.59, 6.598], [-0.054, 7.81, 13.685], [9.85, 0.458, 8.638], [9.206, 8.305, 10.15], [0.07, 9.376, 13.369], [2.465, 2.681, 13.637], [1.851, 7.073, 10.832], [3.967, 4.629, 5.331], [7.546, 1.38, 7.902], [0.984, 8.976, 9.203], [6.339, 1.358, 11.312], [3.644, 0.997, 6.813], [3.87, 9.921, 6.383], [9.304, 4.615, 6.374], [10.289, 1.561, 13.051], [1.226, 3.705, 5.622], [8.888, 6.682, 9.522], [8.045, 6.033, 12.438], [8.76, 9.914, 6.556], [3.258, 1.998, 5.566], [10.098, 9.672, 9.721], [5.971, 8.282, 10.721], [6.055, 2.164, 9.87], [8.266, 10.436, 13.346], [8.173, 6.968, 16.784], [2.073, 2.758, 8.49], [6.834, 7.572, 19.017], [3.034, 9.375, 22.986], [8.347, 3.874, 19.047], [8.251, 7.973, 21.146], [1.282, 8.261, 23.271], [1.342, 8.119, 21.149], [3.302, 10.474, 19.534], [9.947, 5.287, 18.962], [9.107, 0.6, 18.816], [0.932, 10.141, 17.721], [4.8, 7.934, 21.168], [1.247, 2.856, 21.161], [2.955, 1.631, 20.597], [3.087, 6.835, 20.667], [3.693, 3.572, 15.836], [10.033, 0.348, 24.374], [8.281, 4.446, 24.8], [4.78, 4.445, 24.807], [1.348, 5.632, 20.716], [8.284, 1.64, 24.749], [1.284, 9.7, 24.798], [4.657, 5.586, 20.161], [8.611, 2.927, 17.179], [7.41, 9.681, 17.542], [10.032, 9.376, 22.985], [8.281, 9.698, 24.8], [4.782, 6.888, 24.75], [3.034, 5.595, 24.376], [10.029, 1.598, 22.789], [3.034, 0.345, 24.377], [1.279, 6.889, 24.743], [4.815, 2.292, 21.129], [1.278, 1.641, 24.746], [9.943, 1.454, 20.671], [9.887, 6.648, 20.659], [10.025, 8.116, 19.196], [6.532, 0.346, 24.376], [3.035, 4.126, 22.985], [8.281, 3.01, 23.274], [5.231, 0.918, 17.357], [6.528, 4.126, 22.986], [3.034, 1.599, 22.794], [4.783, 9.696, 24.803], [-0.028, 1.306, 17.222], [6.527, 6.849, 22.794], [8.388, 10.688, 21.107], [6.53, 9.377, 22.984], [1.099, 0.366, 20.707], [10.032, 6.848, 22.79], [8.281, 8.261, 23.274], [6.531, 5.594, 24.378], [1.563, 9.389, 19.447], [8.342, 2.825, 20.995], [7.358, 1.261, 17.337], [2.933, 3.0, 19.141], [6.376, 6.535, 20.733], [1.285, 4.447, 24.8], [3.034, 6.849, 22.792], [4.786, 1.639, 24.752], [6.816, 2.43, 18.978], [8.284, 6.887, 24.744], [1.27, 4.143, 19.37], [8.149, 9.363, 19.51], [10.033, 4.124, 22.985], [4.782, 8.258, 23.275], [1.284, 3.01, 23.272], [10.033, 5.595, 24.373], [1.377, 2.179, 16.104], [6.627, 1.411, 20.718], [-0.12, 2.688, 18.97], [4.781, 3.008, 23.277], [6.531, 1.6, 22.792], [2.002, 5.268, 17.892], [6.269, 10.203, 19.818], [4.283, 4.531, 17.729], [0.194, 6.81, 17.224], [8.255, 4.747, 13.331], [9.506, 3.078, 10.469], [4.906, 9.147, 18.112], [9.034, 0.657, 16.031], [2.586, 1.186, 11.887], [8.433, 2.48, 14.099], [4.882, 4.027, 13.102], [2.502, 9.383, 12.03], [5.464, 9.574, 15.558], [10.223, 7.72, 15.27], [6.505, 1.519, 15.371], [2.828, 7.858, 18.934], [8.119, 5.46, 20.644], [7.843, 9.086, 15.223]]}, "run_times": ["melt and quench of 2 cells with the learned potential PET-MAD, 64 runs (162 atoms): 1,971 to 5,144 s each on 4 vCPUs (AMD EPYC, Intel Xeon).", "r²SCAN relaxation, 126 runs (162 atoms): 99 to 1,410 s each on 16 vCPUs (AMD EPYC, Intel Xeon).", "HSE06 single point, 4 runs (162 atoms): 381 to 1,614 s each on 16 vCPUs (AMD EPYC, Intel Xeon)."]}